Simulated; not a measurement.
{"formula": "ZnAlAsSe", "space_group": "R3m", "property": "point defect", "of": {"defect": "Al on Zn's site"}, "method": {"name": "r²SCAN supercell at one k-point, searched from several starting structures in PBEsol, corrected for its size, and set against HSE06's band edges", "program": "VASP 6.6.1, with our DFT code for the band edges and the permittivity, and pydefect 0.10.1 for the correction", "known_error": "This sort of defect wasn't checked systematically, but donors' levels deeper than 0.1 eV were 0.4 eV from measured ones on average, and anion vacancies' 0.6 eV; formation energies were 0.5 eV off for Schottky and Frenkel pairs, nearly all in halides, and a like calculation of neutral oxygen vacancies was 0.8 eV off."}, "notes": ["Charges from +1 to −1 were calculated, in a supercell of 48 atoms whose images lie 10.6 Å apart. There, at one mean-value k-point, away from Γ, VASP relaxed ten defect structures with PBEsol, and then, with r²SCAN, the best at each charge that the defect held. A relaxation stops, often at its first step in the second functional, once it is predicted to gain under 4 meV more in the first or 8 meV in the second, and that gain is counted. One that runs out of steps may have up to 50 meV left. The size correction (after Kumagai and Oba) uses a static permittivity of 10.0.", "The remaining notes are on the crystal's structure and ground state.", "The gap in r²SCAN is typically 20 to 30% too narrow, by our tests."], "caution": "Some of these results are doubtful; see the notes after them.", "values": {"host_band_gap_eV": 2.42, "stable_charges": [1, 0], "transition_levels": [{"charges": "+1/0", "above_valence_band_eV": 2.4, "below_conduction_band_eV": 0.02, "kind": "shallow donor"}], "formation_energy_with_fermi_level_at_valence_band_top_eV": {"+1": -1.1, "0": 1.3, "-1": 4.0}, "formation_energy_with_fermi_level_in_mid_gap_eV": 0.11, "growth_for_these_energies": {"favours_the_defect": "most", "chemical_potentials_from_elements_at_0_K_eV": {"Al": -0.07, "Zn": 0.0}, "in_equilibrium_with": ["elemental Zn", "solid AlAs from the Materials Project", "solid ZnAl₂Se₄ from the Materials Project"]}, "opposite_growth": {"chemical_potentials_from_elements_at_0_K_eV": {"Al": -1.02, "Zn": -0.22}, "in_equilibrium_with": ["solid ZnSe from the Materials Project", "solid Zn₃As₂ from the Materials Project", "solid ZnAs₂ from the Materials Project"], "adds_to_formation_energy_eV": 0.74}}, "structure": {"cell": {"a": 4.011, "c": 19.629}, "sites": [["Zn", "3a", 0, 0, 0], ["Al", "3a", 0, 0, 0.496], ["As", "3a", 0, 0, 0.1234], ["Se", "3a", 0, 0, 0.6205]], "relaxed_in": "r²SCAN", "starting_structure": "a calculated one, made by putting other elements into a structure from the Materials Project or the Crystallography Open Database and relaxing it with the learned potential PET-OMat"}, "ground_state": {"method": "r²SCAN", "program": "our DFT code", "energy_above_hull_meV_per_atom": 1, "magnetic_order": "none"}, "notes_on_the_results": {"notes": ["Aligned by the mean electrostatic potential, HSE06's valence-band top lies 0.25 eV below r²SCAN's, and its conduction-band bottom 0.17 eV above r²SCAN's, whose gap is 2.00 eV with the supercell's settings. Unless it is said below, a deep level stays put while those edges move, so its depth changes by that edge's shift.", "The level (+1/0) is shallow: no deeper state of its electron was found by a search that began in PBEsol, and a hydrogen-like model with a calculated band mass of 0.16 free-electron masses binds it by roughly 0.021 eV. No negative state was found to be stable in the gap (though the crossing (+1/−1) lies only 0.13 eV inside the conduction band).", "At a charge of +1, it has 1 As at 2.43 Å and 3 Se at 2.43 Å, where Zn had 1 As at 2.42 Å and 3 Se at 2.49 Å.", "At a charge of −1 it or the atoms near it can rearrange, but the best such structure that was found misses being stable by 0.28 eV where it comes nearest: it has 1 As at 2.50 Å, 2 Se at 2.53 Å, 2 Zn at 2.76 to 2.88 Å and 1 Al at 2.91 Å, where Zn had 1 As at 2.42 Å and 3 Se at 2.49 Å (of which 1 Se is now 3.77 Å away), and lies 1.4 Å off the site.", "These energies put the crystal 1 meV per atom above its competing phases of other formulas, which is within the functional's error, so it is taken as level with them, which narrows the chemical potentials' range or fixes them.", "With the Fermi level less than 1.10 eV above the valence-band top its energy is below zero, so it would form until it had pushed the Fermi level back.", "Only the nearest neighbours are listed, so longer bonds may be left out. HSE06 often makes so wide a gap too narrow, by a few tenths of an eV or, in the widest, by over 2 eV, so levels may lie further from one edge or both than is given, and one just inside the true gap may be missed. The edges' error also passes into the formation energies of charged states, and of those with a shallow or localised carrier."]}, "run_times": {"this_property": ["Our DFT code, r²SCAN single point (4 atoms, 108 k-points): 3 s on 4 vCPUs (AMD EPYC 9R45).", "Our DFT code, HSE06 single point (4 atoms, 108 k-points): 9 s on 16 vCPUs (AMD EPYC).", "Our DFT code, r²SCAN single point with band energies (4 atoms, 196 k-points, bands at 4 k-points): 8 s on 4 vCPUs (AMD EPYC).", "Our DFT code, r²SCAN DFPT Γ-point phonons, permittivity and Born charges with their ground state (4 atoms, 196 k-points, further k-points of its own for the field's response): 57 s on 4 vCPUs (Intel Xeon 6975P-C).", "pydefect, finite-size charge corrections, 10 runs: 2 to 3 s each on 4 vCPUs (AMD EPYC), summing to 26 s.", "Its runs, timed or not, include those on the perfect crystal, and any on an element, but not those behind its hull of competing phases."]}}